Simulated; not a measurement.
{"formula": "Pd7Cu4Ga", "space_group": "P-3m1", "property": "Bader charges", "method": {"name": "r²SCAN, with Bader's analysis of the density", "program": "our DFT code", "known_error": "In our tests on over 100 crystals, our DFT code's and VASP's mean charges of an element differed by 0.01 e in the median, and by about 0.3 e at most, in perchlorates, where our DFT code's match a calculation with all the electrons."}, "notes": ["Sites are numbered by element in the order of the structure's list, and are given only where an element's atoms differ by 0.05 e or more.", "A Bader charge is not an oxidation state: in a salt it's usually smaller, and in an alloy it also counts how the atoms share the space.", "Our own script averages the atoms' charges, and gives any maximum of the density on a bond between two like atoms of a non-metal or metalloid to those atoms.", "Electrons between the atoms, as in an electride, count as an atom's unless the density has a maximum there."], "values": {"mean_charges_e": {"Pd": -0.24, "Cu": 0.25, "Ga": 0.71}, "charges_of_unlike_sites_e": {"Pd1": -0.2, "Pd2": -0.24, "Pd3": -0.2, "Pd4": -0.31}, "mean_basin_volumes_Å3": {"Pd": 15.6, "Cu": 11.1, "Ga": 11.0}}, "structure": {"cell": {"a": 4.269, "c": 10.434}, "sites": [["Pd", "1a", 0, 0, 0], ["Pd", "2c", 0, 0, 0.264], ["Pd", "2d", "1/3", "2/3", 0.1543], ["Pd", "2d", "1/3", "2/3", 0.4225], ["Cu", "2d", "1/3", "2/3", 0.6758], ["Cu", "2d", "1/3", "2/3", 0.9106], ["Ga", "1b", 0, 0, 0.5]], "relaxed_in": "r²SCAN", "starting_structure": "a calculated one from the Alexandria database"}, "ground_state": {"method": "r²SCAN", "program": "our DFT code", "energy_above_hull_meV_per_atom": 41, "magnetic_order": "none"}, "run_times": {"this_property": ["Our DFT code, r²SCAN single point with Bader charges (12 atoms, 576 k-points): 38 s on 4 vCPUs (Intel Xeon)."]}}